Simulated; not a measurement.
{"formula": "Ba2LaTeO6", "space_group": "C2/m", "property": "Bader charges", "method": {"name": "r²SCAN, with Bader's analysis of the density", "program": "our DFT code", "known_error": "In our tests on over 100 crystals, our DFT code's and VASP's mean charges of an element differed by 0.01 e in the median, and by about 0.3 e at most, in perchlorates, where our DFT code's match a calculation with all the electrons."}, "notes": ["A Bader charge is not an oxidation state: in a salt it's usually smaller, and in an alloy it also counts how the atoms share the space.", "Our own script averages the atoms' charges, and gives any maximum of the density on a bond between two like atoms of a non-metal or metalloid to those atoms.", "Electrons between the atoms, as in an electride, count as an atom's unless the density has a maximum there.", "The values leave out spin–orbit coupling.", "The remaining notes are on the crystal's structure and ground state.", "Without a U, r²SCAN can turn an insulating oxide or halide with moments into a metal.", "r²SCAN can give a metal moments that are too large, or that the real one lacks, and can choose the wrong order."], "caution": "The crystal's structure or ground state is in some doubt; see the notes after the results.", "structure": {"cell": {"a": 10.652, "b": 6.162, "c": 6.232, "beta": 125.16}, "sites": [["Ba", "4i", 0.2478, 0, 0.7404], ["La", "2a", 0, 0, 0], ["Te", "2d", 0, 0.5, 0.5], ["O", "4i", 0.2687, 0, 0.1954], ["O", "8j", 0.0405, 0.2645, 0.31]], "relaxed_in": "r²SCAN", "starting_structure": "a calculated one from the Alexandria database"}, "values": {"mean_charges_e": {"Ba": 1.59, "La": 2.07, "Te": 2.74, "O": -1.33}, "mean_basin_volumes_Å3": {"Ba": 24.2, "La": 17.8, "Te": 11.3, "O": 15.0}}, "ground_state": {"method": "r²SCAN", "program": "our DFT code", "energy_above_hull_meV_per_atom": 136, "magnetic_order": "ferromagnetic", "kind_of_order_is_decided_in_this_method": false}, "notes_on_the_results": {"notes": ["The remaining notes are on the crystal's structure and ground state.", "The magnetic order is undecided, since no order with opposed spins was tried.", "By the formula's charges, its Te has a partly filled s shell, so in the real crystal those ions may split into two valences, and have no moments. In our tests the lowest forms of BaBiO₃, SrBiO₃ and BiO₂ had two Bi sites and no moments."]}, "run_times": {"this_property": ["Our DFT code, r²SCAN single point with Bader charges (10 atoms, 8×8×8 k-mesh, spin-polarised): 35 s on 16 vCPUs (Intel Xeon)."]}}